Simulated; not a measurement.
{"formula": "LaYCo2", "space_group": "Amm2", "property": "magnetic ordering temperature, exchange couplings and magnons", "method": {"name": "r²SCAN linear response, with a classical Monte Carlo", "program": "The DFT code and UppASD 6.0.2"}, "notes": ["The spins are turned slightly, with all the electrons free to relax, and the energy is mapped on E = −Σ J e·e over pairs of unit vectors, so a positive J favours parallel spins.", "The model leaves out anisotropy, which can hold a collinear order against a small gain.", "The Curie–Weiss temperature is much rougher than an ordering temperature, and can have the wrong sign where couplings compete.", "A coupling's neighbours are the number of such pairs that an atom of its first site has, on average.", "An element's sites are numbered as they come in the structure.", "The remaining notes are on the crystal's structure and ground state.", "r²SCAN puts the magnetic metals Cr, Fe and Co too low in energy beside many of their compounds, so one that has been made can seem unstable, most of all where that element is among its competing phases.", "r²SCAN can give a metal moments that are too large, or that the real one lacks, and can choose the wrong order."], "caution": "The crystal's structure or ground state is in some doubt; see the notes after the results.", "values": {"neel_temperature_K": null, "mean_field_temperature_K": null, "curie_weiss_temperature_K": 855, "model_keeps_the_order": false, "magnon_bandwidth_meV": null, "mean_spins_with_what_they_induce_μB": {"Co1": 1.36, "Co2": 0.75}, "chief_couplings": [{"pair": "Co1–Co2", "distance_Å": 2.25, "neighbours": 2, "spins": "parallel", "J_meV": 146.0}, {"pair": "Co1–Co2", "distance_Å": 4.71, "neighbours": 4, "spins": "opposed", "J_meV": -3.7}, {"pair": "Co1–Co2", "distance_Å": 5.37, "neighbours": 2, "spins": "opposed", "J_meV": -5.5}, {"pair": "Co1–Co2", "distance_Å": 5.37, "neighbours": 2, "spins": "parallel", "J_meV": -3.5}, {"pair": "Co1–Co1", "distance_Å": 3.93, "neighbours": 2, "spins": "parallel", "J_meV": 10.7}, {"pair": "Co1–Co1", "distance_Å": 4.13, "neighbours": 2, "spins": "opposed", "J_meV": -5.2}, {"pair": "Co1–Co1", "distance_Å": 6.02, "neighbours": 4, "spins": "half opposed", "J_meV": -5.9}, {"pair": "Co2–Co2", "distance_Å": 3.93, "neighbours": 2, "spins": "parallel", "J_meV": 13.5}, {"pair": "Co2–Co2", "distance_Å": 4.13, "neighbours": 2, "spins": "opposed", "J_meV": -0.6}]}, "structure": {"cell": {"a": 3.932, "b": 4.132, "c": 11.305}, "sites": [["La", "2a", 0, 0, 0], ["Y", "2b", 0.5, 0, 0.2769], ["Co", "2a", 0, 0, 0.7012], ["Co", "2b", 0.5, 0, 0.604]], "relaxed_in": "r²SCAN", "starting_structure": "a calculated one from the Alexandria database"}, "ground_state": {"method": "r²SCAN", "program": "dft", "energy_above_hull_meV_per_atom": 90, "magnetic_order": "antiferromagnetic"}, "notes_on_the_results": {"notes": ["In this calculation it is a metal. The moments on La (0.16 μB) and Y (0.17 μB) count as induced, and not as spins. Induced moments are by Hirshfeld's partitioning. The spins of Co1 are given the atoms' own moments, by Hirshfeld's partitioning, since the DFT code's figure for the moment that turns with each is much smaller, or of the other sign. The magnons depend on that choice, and are rough.", "All of one atom's couplings add up to: Co1 +369, Co2 +370 meV. In such a sum each counts as positive where it favours this order. The model fades them out between 12 and 24 Å, and each sum is of the faded ones, though the chief couplings are given whole. Pairs that the crystal's symmetry relates have different couplings in this order, which no Heisenberg model on a rigid lattice would give. One cause may be that the order strains the cell, so that the pairs' lengths differ from those listed by up to 0.05 Å. The couplings are therefore averaged, and then add up to: Co1 +361, Co2 +362 meV. In the model, parallel spins lie 45 meV per spin above this order, with the structure held.", "Cooled in UppASD, the model ends in a spiral or canted state, 8.8 meV per spin below this order. That gain is 4.6% of the cooled state's energy. In that state the Co1–Co2 pairs at 5.37 Å that are parallel in this order have a mean cosine of −0.31, and the Co1–Co1 pairs at 6.02 Å that are parallel in this order have a mean cosine of −0.31. That is for the averaged couplings. With those that were calculated, a small turn lowers this order's energy.", "In a classical Monte Carlo (UppASD) the cooled state orders at 699 K, against 1460 K in mean field. Since that state isn't the collinear order that was calculated, neither of its temperatures is given as a value. Pairs with the small moments of Co2 carry 90% of the couplings. Such moments change their size as they turn, which the model leaves out, so the temperatures are rough.", "The response is on a k-mesh of 594 points, with a smearing of 0.1 eV.", "A metal's distant couplings converge slowly. In our test on 142 metals of up to 16 atoms, by the force theorem, a k-mesh 1.5 times as fine, with the couplings faded out by 36 Å, changed the mean-field temperature by a median 1%. It changed those stiffnesses and magnon speeds that we would give as values by a median 3%, and one in ten by over 14%, and it reversed the order's stability against small turns in 9 of the metals.", "The remaining notes are on the crystal's structure and ground state.", "In its magnetic order, a distortion strains the crystal by up to 0.6% and shifts atoms by up to 0.03 Å, which is averaged out in the structure that is given."]}, "run_times": {"this_property": ["r²SCAN single point (8 atoms, 96 k-points, spin-polarised, light settings): 15 s on 4 vCPUs (AMD EPYC).", "r²SCAN single point with exchange couplings (8 atoms, 594 k-points, spin-polarised): 7.8 min on 16 vCPUs (Intel Xeon).", "UppASD, classical Heisenberg Monte Carlo temperature scan with the model's ground state (4 spins and 2,564 couplings per cell, supercells of some thousands of spins): 6.3 min on 4 vCPUs (Intel Xeon).", "Together these used 2.5 vCPU-hours."]}}